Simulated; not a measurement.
{"material": "A free film of monoclinic (P2₁/c) ZrO2 with (-111) faces, 6 layers of cations thick, at its crystal's own lattice, with 2 × (H2O taken up) on each face of the cell, doped with 1 × (1 Al for Zr and 1 interstitial H) in the cell", "series": ["A free film of monoclinic (P2₁/c) ZrO2 with (-111) faces, 6 layers of cations thick, at its crystal's own lattice, with both faces ended alike, doped with 1 × (1 Al for Zr and 1 interstitial H) in the cell. What changes is the ending.", "A free film of a compound in the phase monoclinic (P2₁/c) with (-111) faces, 6 layers of cations thick, at its crystal's own lattice, with 2 × (H2O taken up) on each face of the cell, doped with 1 × (1 Al for the host's cation and 1 interstitial H) in the cell. What changes is the compound.", "A free film of monoclinic (P2₁/c) ZrO2 with (-111) faces, 6 layers of cations thick, at its crystal's own lattice, with 2 × (H2O taken up) on each face of the cell, doped with 1 × (a dopant's neutral group) in the cell. What changes is the dopant.", "A free film of ZrO2, 6 layers of cations thick, with 4 in each, at its crystal's own lattice, with 2 × (H2O taken up) on each face of the cell, doped with 1 × (1 Al for Zr and 1 interstitial H) in the cell. What changes is the phase and its face."], "method": "Plane-wave PAW DFT in VASP 6.6.1, with static nuclei and a 600 eV cutoff, on a neutral periodic film of Zr23AlO52H9 with 14 Å of vacuum and a dipole correction. It was cut from the crystal's r²SCAN+rVV10 structure (indexed on a cell of 5.130, 5.234 and 5.291 Å at 90.0°, 99.1° and 90.0°), with a face of 6.760 × 7.328 Å at 63.6°. Energies are on a 1×2 k-mesh that is shifted off Γ. Levels are on a 2×2 one with Γ, which can miss a band's edge, and so are HSE06's energies, as differences from r²SCAN+rVV10's. One-shot HSE06 is HSE06's energy and levels on r²SCAN+rVV10's orbitals, without self-consistency. There is no vibrational energy, substrate or electrode. The cell has 24 cation sites, 4 in each layer, so the dopants aren't dilute. At each depth the learned potential PET-MAD, with an electrostatic term of ours, searched their sites and surroundings, from the undoped film's r²SCAN+rVV10 structure. The dopants stay in the named layers of cations, or for an anion beside them, and anything that only balances their charge may lie about a layer further. The middle is only 2 layers under a face's, so it isn't the bulk. It is both central layers, which dopants may share, so the sign of the vacuum's step there can depend on which the search took. The faces' water and hydroxyls start as in the undoped film. Their protons may move, and their O may be replaced or taken, but they weren't otherwise searched again. A vacancy is the undoped film's site that ends empty, so one at an adsorbed water's or hydroxyl's place means that this has filled the vacancy in the lattice. r²SCAN+rVV10 relaxed the lowest few, with every atom free and steps from PET-MAD, and the other functionals' values are single points on the lowest that keeps the phase, or failing that the lowest. For the solution energy the undoped film takes up 1 cation of corundum and 0.5 H2O and gives off 1 cation of monoclinic ZrO2, with molecules as free ones at 0 K. By our own mark, a doped film keeps its phase if the bonds of the half of its cations that lie furthest from the dopants are, as vectors, within 0.16 Å of the undoped film's on average.", "known_errors": ["r²SCAN+rVV10's segregation energies, against 4 estimated from annealed surfaces (Y in ZrO2 and Al2O3, Ca in MgO and Mg in Al2O3): 143% off on average (our mark is 50%), and 3 are too large in size; 4 of 4 have the right sign. This missed our marks. Their trends across dopants, and the solution energies, are unchecked.", "The crystals' ionisation energies in HSE06, one-shot or self-consistent, against 9 from photoemission on oxides and GaN: 7% off on average (our mark is 10%), and 3 are too large in size; the changes between them are 71% off (mark 50%), and 24 of 27 go the right way. This missed our marks.", "A search with twice the effort, from another seed, found a lower form, by over 0.05 eV a cell, in 3 of 35 of the dopants' depths that keep their phase. The largest gain was 1.05 eV a cell, or 70% of their mean solution energy.", "With hydrogen on the faces, the levels depend on which of several nearly tied arrangements is lowest. In 33 of our first 94 watered films with several forms, those within 0.1 eV of each other differed by over 0.5 eV in the vacuum's step, and by up to 1.9 eV, or 30% of an ionisation energy.", "In PBEsol, Quantum ESPRESSO's energies for each area differ from VASP's by 1.1% on average, in 82 of our bare films.", "On average over the 319 of our bare ZrO2 films that had both, one-shot HSE06 differs from self-consistent HSE06 by 0.2% in the energy for each area, +0.05 eV (+0.6%) in the ionisation energy and +0.12 eV (+2.4%) in the gap.", "A dopant's own empty level may be further off. One-shot gaps are wider than self-consistent ones by 10% in TiO2, 32% in CeO2, and within 5% of them in our other compounds that had both.", "A doped film often has several nearly tied forms, and which is lowest can change the vacuum's step by 1 eV, or as much as its whole size."], "thickness_at_the_crystal's_density_nm": 1.9, "segregation_energy_eV_per_Al": {"about": "The film's energy with the dopants there, over that with them in its middle.", "in the top layer": {"r²SCAN+rVV10": -0.926, "r²SCAN": -0.907, "PBEsol": -0.91, "LDA": -1.022, "one-shot HSE06": -0.935, "methods_agree_on_the_sign": "yes"}, "in the second layer": {"r²SCAN+rVV10": -0.093, "r²SCAN": -0.062, "PBEsol": -0.104, "LDA": -0.163, "one-shot HSE06": -0.064, "methods_agree_on_the_sign": "yes"}}, "about_the_edges": "Against the vacuum beside each face. The film's own edges are its last filled and first empty levels, wherever in the film they lie.", "the_undoped_film's_own_edges_eV": {"r²SCAN+rVV10": {"top": {"ionisation_energy": 6.61, "electron_affinity": 2.41}, "bottom": {"ionisation_energy": 6.61, "electron_affinity": 2.41}, "gap": 4.2}, "one-shot HSE06": {"top": {"ionisation_energy": 7.34, "electron_affinity": 1.97}, "bottom": {"ionisation_energy": 7.34, "electron_affinity": 1.97}, "gap": 5.37}}, "about_the_sites": "Coordinations are Hoppe's effective ones, with their weighted bond lengths, and charges are Bader's.", "with_the_dopants": {"in the top layer": {"search": "PET-MAD relaxed 922 starts, of which 0 left the phase, and r²SCAN+rVV10 relaxed 3. Of PET-MAD's starts, 3 came from the forms that like dopants or hosts take. The others ended +0.03 and +0.08 eV from this one.", "r²SCAN+rVV10_change_in_the_bonds_far_from_them_A": 0.02, "that_change_in_each_layer_from_the_top_A": [0.34, 0.12, 0.05, 0.03, 0.01, 0.01], "solution_energy_eV_per_Al": {"r²SCAN+rVV10": 0.123, "r²SCAN": 0.169, "PBEsol": 0.096, "LDA": -0.099, "one-shot HSE06": 0.265, "methods_agree_on_the_sign": "no"}, "change_from_the_undoped_film_in_the_top's_vacuum_over_the_bottom's_eV": {"r²SCAN+rVV10": -0.45, "r²SCAN": -0.45, "PBEsol": -0.43, "LDA": -0.44}, "the_film's_own_edges_eV": {"r²SCAN+rVV10": {"top": {"ionisation_energy": 6.15, "electron_affinity": 1.94}, "bottom": {"ionisation_energy": 6.59, "electron_affinity": 2.38}, "gap": 4.21}, "one-shot HSE06": {"top": {"ionisation_energy": 6.89, "electron_affinity": 1.49}, "bottom": {"ionisation_energy": 7.33, "electron_affinity": 1.94}, "gap": 5.39}}, "r²SCAN+rVV10_sites": [{"what": "Al", "depth_under_the_top_layer_A": 0.25, "coordination": 5.8, "bond_A": 1.923, "bader_charge_e": 2.52}, {"what": "H", "depth_under_the_top_layer_A": -2.9, "distances_to_those_before_A": [4.01]}]}, "in the second layer": {"search": "PET-MAD relaxed 905 starts, of which 0 left the phase, and r²SCAN+rVV10 relaxed 3. Of PET-MAD's starts, 2 came from the forms that like dopants or hosts take. The others ended +0.11 and +0.19 eV from this one.", "r²SCAN+rVV10_change_in_the_bonds_far_from_them_A": 0.01, "that_change_in_each_layer_from_the_top_A": [0.11, 0.24, 0.06, 0.01, 0.0, 0.0], "solution_energy_eV_per_Al": {"r²SCAN+rVV10": 0.957, "r²SCAN": 1.014, "PBEsol": 0.902, "LDA": 0.76, "one-shot HSE06": 1.136, "methods_agree_on_the_sign": "yes"}, "change_from_the_undoped_film_in_the_top's_vacuum_over_the_bottom's_eV": {"r²SCAN+rVV10": -0.11, "r²SCAN": -0.11, "PBEsol": -0.11, "LDA": -0.12}, "the_film's_own_edges_eV": {"r²SCAN+rVV10": {"top": {"ionisation_energy": 6.52, "electron_affinity": 2.31}, "bottom": {"ionisation_energy": 6.64, "electron_affinity": 2.43}, "gap": 4.21}, "one-shot HSE06": {"top": {"ionisation_energy": 7.25, "electron_affinity": 1.87}, "bottom": {"ionisation_energy": 7.37, "electron_affinity": 1.99}, "gap": 5.38}}, "r²SCAN+rVV10_sites": [{"what": "Al", "depth_under_the_top_layer_A": 3.4, "coordination": 6.0, "bond_A": 1.95, "bader_charge_e": 2.53}, {"what": "H", "depth_under_the_top_layer_A": 1.98, "distances_to_those_before_A": [2.13]}]}, "in the middle": {"search": "PET-MAD relaxed 696 starts, of which 0 left the phase, and r²SCAN+rVV10 relaxed 3. Of PET-MAD's starts, 4 came from the forms that like dopants or hosts take. The others ended +0.00 and +0.07 eV from this one.", "r²SCAN+rVV10_change_in_the_bonds_far_from_them_A": 0.04, "that_change_in_each_layer_from_the_top_A": [0.04, 0.07, 0.24, 0.11, 0.05, 0.04], "solution_energy_eV_per_Al": {"r²SCAN+rVV10": 1.05, "r²SCAN": 1.076, "PBEsol": 1.006, "LDA": 0.923, "one-shot HSE06": 1.2, "methods_agree_on_the_sign": "yes"}, "change_from_the_undoped_film_in_the_top's_vacuum_over_the_bottom's_eV": {"r²SCAN+rVV10": -0.25, "r²SCAN": -0.25, "PBEsol": -0.23, "LDA": -0.24}, "the_film's_own_edges_eV": {"r²SCAN+rVV10": {"top": {"ionisation_energy": 6.37, "electron_affinity": 2.23}, "bottom": {"ionisation_energy": 6.61, "electron_affinity": 2.48}, "gap": 4.14}, "one-shot HSE06": {"top": {"ionisation_energy": 7.1, "electron_affinity": 1.78}, "bottom": {"ionisation_energy": 7.35, "electron_affinity": 2.03}, "gap": 5.32}}, "r²SCAN+rVV10_sites": [{"what": "Al", "depth_under_the_top_layer_A": 6.7, "coordination": 5.7, "bond_A": 1.942, "bader_charge_e": 2.52}, {"what": "H", "depth_under_the_top_layer_A": 5.39, "distances_to_those_before_A": [2.25]}]}}, "r²SCAN+rVV10_structure_with_the_dopants_in_the_top_layer": {"cell_A": [[6.76, 0.0, 0.0], [3.255, 6.566, 0.0], [0.0, 0.0, 35.2]], "fractional_positions": {"H": "0.8938 0.1963 0.8012; 0.9957 0.3329 0.7800; 0.2657 0.4187 0.7733; 0.5194 0.5782 0.7724; 0.3912 0.0447 0.7632; 0.9911 0.5352 0.2212; 0.4624 0.1973 0.2044; 0.7136 0.0438 0.2027; 0.1540 0.1425 0.1988", "O": "0.8531 0.3124 0.7848; 0.1910 0.3418 0.7640; 0.4545 0.8982 0.7577; 0.4396 0.5434 0.7531; 0.8523 0.9733 0.7418; 0.8287 0.5152 0.7196; 0.0858 0.1377 0.7154; 0.4630 0.2177 0.7035; 0.0860 0.6531 0.6991; 0.4358 0.7819 0.6870; 0.7638 0.2586 0.6665; 0.1382 0.3515 0.6564; 0.7124 0.8752 0.6549; 0.1107 0.9001 0.6324; 0.3821 0.5204 0.6322; 0.7893 0.5515 0.6127; 0.3542 0.0628 0.6084; 0.7188 0.1716 0.5976; 0.0760 0.6195 0.5770; 0.4428 0.7268 0.5664; 0.0051 0.2470 0.5623; 0.6837 0.8944 0.5453; 0.4086 0.2738 0.5389; 0.0895 0.9210 0.5228; 0.6519 0.4398 0.5177; 0.0143 0.5546 0.5069; 0.3819 0.9831 0.4873; 0.7441 0.0973 0.4764; 0.3065 0.6177 0.4714; 0.9865 0.2655 0.4562; 0.7109 0.6433 0.4476; 0.3925 0.2908 0.4322; 0.9533 0.8112 0.4275; 0.3139 0.9278 0.4172; 0.6860 0.3517 0.3966; 0.0467 0.4675 0.3863; 0.6077 0.9876 0.3813; 0.2905 0.6342 0.3657; 0.0142 0.0123 0.3583; 0.6940 0.6612 0.3421; 0.2529 0.1833 0.3373; 0.6251 0.2861 0.3260; 0.9864 0.7219 0.3072; 0.3493 0.8430 0.2980; 0.9084 0.3642 0.2904; 0.5865 0.0027 0.2714; 0.3158 0.3864 0.2701; 0.0071 0.0209 0.2538; 0.5469 0.5608 0.2497; 0.9337 0.6680 0.2335; 0.2204 0.2080 0.2144; 0.6161 0.1876 0.2054", "Zr": "0.2026 0.8396 0.7266; 0.7295 0.2813 0.7241; 0.7076 0.8151 0.7134; 0.4993 0.2178 0.6433; 0.0331 0.6563 0.6348; 0.4672 0.7595 0.6293; 0.9876 0.2056 0.6229; 0.8052 0.5863 0.5517; 0.3302 0.0328 0.5444; 0.7640 0.1347 0.5404; 0.2895 0.5820 0.5324; 0.1055 0.9565 0.4620; 0.6321 0.4029 0.4539; 0.0670 0.5044 0.4496; 0.5907 0.9528 0.4424; 0.4102 0.3259 0.3709; 0.9335 0.7732 0.3647; 0.3677 0.8771 0.3600; 0.8945 0.3213 0.3516; 0.7027 0.6992 0.2814; 0.2283 0.1475 0.2729; 0.6732 0.2498 0.2680; 0.1959 0.6974 0.2651", "Al": "0.1460 0.3619 0.7119"}}, "run_times": ["a crystal's r²SCAN+rVV10 relaxation in VASP, with steps from PET-MAD (12 atoms): 274 s on 16 vCPUs (AMD EPYC).", "a search of the faces with the learned potential PET-MAD, 4 runs (72 to 84 atoms): 107 to 544 s each on 16 vCPUs (AMD EPYC, Intel Xeon).", "a film's r²SCAN+rVV10 relaxation in VASP, with steps from PET-MAD, 13 runs (72 to 85 atoms): 894 to 4,567 s each on 16 vCPUs (AMD EPYC, Intel Xeon).", "a search of the dopants' sites with the learned potential PET-MAD, 16 runs (85 atoms): 225 to 916 s each on 32 vCPUs (AMD EPYC, Intel Xeon).", "a search of the dopants' sites with the learned potential PET-MAD, 3 runs (85 atoms): 79 to 223 s each on 8 vCPUs (AMD EPYC).", "a film's single points in VASP, in r²SCAN+rVV10, r²SCAN, PBEsol and the LDA, with Bader's charges by critic2, 3 runs (85 atoms): 1,143 to 2,065 s each on 32 vCPUs (AMD EPYC, Intel Xeon).", "a film's one-shot HSE06 single point in VASP, after one in r²SCAN+rVV10, 4 runs (84 to 85 atoms): 1,311 to 1,991 s each on 32 vCPUs (AMD EPYC).", "a film's single points in VASP, in r²SCAN+rVV10, r²SCAN, PBEsol and the LDA, with Bader's charges by critic2 (84 atoms): 2,315 s on 16 vCPUs (Intel Xeon).", "a crystal's single points in VASP, in r²SCAN+rVV10, r²SCAN, PBEsol and the LDA, with Bader's charges by critic2, 2 runs (10 to 12 atoms): 253 to 283 s each on 8 vCPUs (AMD EPYC).", "a crystal's one-shot HSE06 single point in VASP, after one in r²SCAN+rVV10, 3 runs (10 to 12 atoms): 153 to 276 s each on 8 vCPUs (AMD EPYC).", "a crystal's r²SCAN+rVV10 relaxation in VASP, with steps from PET-MAD (10 atoms): 385 s on 8 vCPUs (AMD EPYC).", "a crystal's single points in VASP, in r²SCAN+rVV10, r²SCAN, PBEsol and the LDA, with Bader's charges by critic2 (12 atoms): 179 s on 16 vCPUs (AMD EPYC).", "a molecule's r²SCAN+rVV10 relaxation in VASP, and its single points in the other functionals (3 atoms): 457 s on 16 vCPUs (AMD EPYC)."]}